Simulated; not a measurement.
{"fragment": "CH3C(O)O", "formula": "C2H3O2", "face": "Co(0001)", "about": "Part of a network of reactions for the thermal atomic layer deposition of Co on itself. The slab was cut from the crystal at rev-vdW-DF2's lattice (a = 2.478, c = 4.003 Å), and is 6.0 Å thick, with its lowest 50% of atoms held. It's a magnet in rev-vdW-DF2, with up to 1.7 μB on an atom, and the learned potentials that proposed its structures take no spin. In rev-vdW-DF2's tests of this slab with Cl, CO and an adatom, a finer k-mesh than the energies' moved an energy of adsorption by up to 0.02 eV (1.2%), a wider cell (where the site was the same) by 0.01 eV (0.7%), and more held layers by 0.02 eV (0.9%), where the percentages are of those energies' mean size. r²SCAN+rVV10 makes the clean slab a stronger magnet than rev-vdW-DF2 does (1.80 μB an atom against 1.67), and can stand apart on it: counted from CH₄ and H₂, it puts a C atom 0.67 eV higher, against at most 0.13 on the pure metals without spin.", "method": "Plane-wave PAW DFT. rev-vdW-DF2 made the structures and vibrations, from starts that learned potentials proposed, and r²SCAN+rVV10, optB88-vdW and RPBE are single points on those structures. optB88-vdW is close kin to rev-vdW-DF2, so their agreement shows little, and RPBE has no dispersion, so it binds large fragments too weakly. A star marks what is adsorbed. Each fragment is alone in its cell on a clean face, where a film that grows is crowded and rough. Energies are electronic, with no zero-point energy unless they say so. The slab is Co64, with its lowest 32 atoms held, in a cell of 0.85 nm² by 25 Å, with a dipole correction. Its k-mesh is 2×2 shifted for structures and 3×3 shifted for energies, which are extrapolated from a Gaussian smearing of 0.2 eV. Each energy had a search for lower electronic states. rev-vdW-DF2's also tested for a magnet, and the other methods have spin only where it found one. Free molecules and solids were relaxed in rev-vdW-DF2 too, in cells and meshes of their own, and each method has one cutoff for them and the slab. Atoms count as bonded within 1.22 times the sum of their covalent radii plus 0.1 Å, and hollows of different stacking aren't told apart. Wavenumbers are with the slab held still, so by the reduced mass the stretch of a bond to one of its atoms is too low, by up to about half where that atom is much the lighter.", "search": "The learned potential PET-MAD relaxed 112 starts, which were made by docking it at random sites. It then tried 64 changes to the lowest. Another learned potential relaxed 144 more starts. DFT relaxed 4 of the proposed structures.", "known_errors": ["Against 9 binding energies of H, O and small molecules on Ru, Rh and Ir, derived from measurements, the mean absolute error was 0.33 eV (29% of the mean size) in rev-vdW-DF2, 0.49 (43%) in r²SCAN+rVV10, 0.33 (29%) in optB88-vdW and 0.29 (25%) in RPBE. In rev-vdW-DF2, all of them were too strong. RPBE's error is mostly that of NH₃ and two alkanes, which it binds too weakly or not at all. In rev-vdW-DF2, 7 differences between them of over 0.2 eV (0.61 on average) were 25% off, and 100% had the right sign. So rev-vdW-DF2 missed our pass mark (0.2 eV and 25%, with differences under 50% off and 85% right in sign). Trends between faces are barely tested. No measured case had a halogen, a precursor or a large ligand, or was on Mo or a compound.", "A random 75 early fragments were searched again, about three times as hard and from another seed. In rev-vdW-DF2 that found a state over 0.1 eV lower (3% of a mean formation energy) in 6 of them, by at most 0.8 eV. The larger ones among them had had about 50 to 65 starts on PET-MAD, where later ones have 112."], "first_starts_that_became_something_else_on_PET-MAD": {"CH3* + CO2*": 2}, "formation_energy_eV": {"reaction": "2 CH4(g) + 2 H2O(g) → CH3C(O)O* + 4.5 H2(g)", "rev-vdW-DF2": 1.31, "r²SCAN+rVV10": 1.5, "optB88-vdW": 1.14, "RPBE": 2.39, "range": "1.25 eV, 79% of their mean size (0.36 eV without RPBE)", "signs": "agree"}, "in_rev-vdW-DF2": {"bonded": "O to 1 Co (×2)", "bonds_to_the_slab_Å": {"O6–Co(s)": [1.96], "O7–Co(s)": [1.96]}, "own_bonds_Å": {"C1–H2": 1.09, "C1–H3": 1.1, "C1–H4": 1.1, "C1–C5": 1.5, "C5–O6": 1.27, "C5–O7": 1.27}, "bader_charge_e": -0.62, "bader_charges_e": {"C1": 0.03, "H2": 0.04, "H3": 0.04, "H4": 0.04, "C5": 1.53, "O6": -1.15, "O7": -1.15}, "work_function_eV": {"clean": 5.21, "with_it": 4.56}, "d_band_centre_of_the_bonded_atoms_when_clean_eV": -1.39, "moment_of_the_cell_μB": {"clean": 106.89, "with_it": 106.84}, "largest_move_of_a_slab_atom_Å": 0.11, "wavenumbers_cm-1": "41 58 89 97 126 204 269 516 585 652 926 1005 1021 1337 1379 1400 1432 1461 2962 3030 3071", "poses_and_their_eV_above_it_on_the_structures_mesh": [["O to 1 Co (×2)", 0.0], ["O to 2 Co; O to 1 Co", 0.06]], "structure_Å": "C1 0.00 0.00 4.16; H2 -0.13 1.01 4.56; H3 -0.86 -0.61 4.47; H4 0.91 -0.47 4.56; C5 0.04 0.03 2.66; O6 -0.52 1.01 2.06; O7 0.61 -0.94 2.06; Co(s) -0.56 1.14 0.11; Co(s) 0.70 -1.05 0.11"}, "run_times": ["a search for a fragment's poses with the learned potential PET-MAD (71 atoms): 745 s on 16 vCPUs (Intel Xeon).", "relaxations with a learned potential, and not DFT (71 atoms): 27 s on one shared H100.", "rev-vdW-DF2 relaxation of a slab, 5 runs (64 to 71 atoms): 82 to 1,166 s each on 16 vCPUs (AMD EPYC, Intel Xeon).", "rev-vdW-DF2 single point on a slab, with a search for lower electronic states, 4 runs (64 to 71 atoms): 125 to 431 s each on 16 vCPUs (AMD EPYC, Intel Xeon).", "r²SCAN+rVV10 single point on a slab, with a search for lower electronic states, 2 runs (64 to 71 atoms): 301 to 387 s each on 16 vCPUs (AMD EPYC).", "optB88-vdW single point on a slab, with a search for lower electronic states, 2 runs (64 to 71 atoms): 136 to 178 s each on 16 vCPUs (AMD EPYC).", "RPBE single point on a slab, with a search for lower electronic states, 2 runs (64 to 71 atoms): 103 to 664 s each on 16 vCPUs (AMD EPYC, Intel Xeon).", "rev-vdW-DF2 force constants of an adsorbate by finite differences in the DFT code, 2 runs (71 atoms): 507 to 772 s each on 16 vCPUs (AMD EPYC)."]}